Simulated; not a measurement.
{"formula": "BaTaSbO6", "space_group": "P-31c", "property": "Seebeck coefficient against doping and temperature", "of": {"carriers": "holes"}, "method": {"name": "Boltzmann equation at a constant relaxation time, on r²SCAN's bands with spin–orbit coupling", "program": "The DFT code and BoltzTraP2 26.3.1", "known_error": "In our only tests with gaps over 1 eV in r²SCAN, on three oxides and TiCoSb, whose gaps reach 2.2 eV, it fell short of all 14 measured coefficients, typically by a third. Our checks add no k-points between the lines that a note describes, so a value can occasionally be off by several times what they show, above all where many bands cross near an edge, as in a supercell."}, "notes": ["Each mass is that of one parabolic band with as many holes and the same conductivity or Seebeck coefficient.", "The values without an axis are for grains of all orientations side by side.", "While one sign of carrier conducts, the coefficient depends on how the relaxation time changes with energy, and not on its length. The second set of values has scattering in proportion to the density of states, which in doped crystals missed measurements by more, nearly always falling short, and sometimes had the wrong sign.", "Doping only moves the Fermi level in the static crystal's bands, which is crude at 10²¹ per cm³. Phonon drag and polarons are left out, and whether the crystal can be so doped or so heated isn't calculated.", "The remaining notes are on the crystal's structure and ground state.", "In a wide-gap oxide of Ti, V, Nb, Ta, Mo or W, the gap in r²SCAN is typically 0 to 15% below the measured edge of absorption, by our tests."], "caution": "Some of these results are doubtful; see the notes after them.", "structure": {"cell": {"a": 5.363, "c": 11.422}, "sites": [["Ba", "2b", 0, 0, 0], ["Ta", "2c", "1/3", "2/3", 0.25], ["Sb", "2d", "2/3", "1/3", 0.25], ["O", "12i", -0.0006, 0.3917, 0.1524]], "relaxed_in": "r²SCAN", "starting_structure": "a calculated one from the Alexandria database"}, "values": {"net_doping_per_cm3": [1e+18, 1e+19, 1e+20, 1e+21], "seebeck_coefficient_microvolt_per_K": {"300 K": [627, 431, 251, 113], "600 K": [767, 569, 372, 189], "900 K": [828, 630, 432, 239]}, "seebeck_coefficient_with_scattering_by_density_of_states_microvolt_per_K": {"300 K": [512, 315, 130, -4], "600 K": [655, 457, 260, 81], "900 K": [730, 532, 334, 144]}, "seebeck_coefficient_by_axis_microvolt_per_K": {"a": {"300 K": [626, 430, 248, 105], "600 K": [763, 564, 368, 186], "900 K": [832, 634, 436, 246]}, "c": {"300 K": [630, 434, 255, 123], "600 K": [772, 574, 378, null], "900 K": [null, null, null, null]}}, "conductivity_over_relaxation_time_1e18_per_ohm_m_s": {"300 K": [0.011, 0.11, 1.0, 6.5], "600 K": [0.0048, 0.048, 0.47, 3.9], "900 K": [0.003, 0.03, 0.3, 2.7]}, "conductivity_over_relaxation_time_by_axis_1e18_per_ohm_m_s": {"a": {"300 K": [0.0097, 0.096, 0.88, 5.6], "600 K": [0.0041, 0.041, 0.4, 3.2], "900 K": [0.0026, 0.025, 0.25, 2.3]}, "c": {"300 K": [0.014, 0.14, 1.2, 8.3], "600 K": [0.0063, 0.063, 0.61, null], "900 K": [null, null, null, null]}}, "fermi_level_below_the_valence_band_top_eV": {"300 K": [-0.12, -0.06, 0.01, 0.09], "600 K": [-0.33, -0.21, -0.09, 0.03], "900 K": [-0.58, -0.4, -0.22, -0.03]}, "conductivity_mass_in_electron_masses": {"300 K": [2.6, 2.6, 2.8, 4.3], "600 K": [5.9, 5.9, 6.0, 7.3], "900 K": [9.3, 9.3, 9.4, 10]}, "seebeck_mass_in_electron_masses": {"300 K": [2.8, 2.9, 3.2, 4.2], "600 K": [4.2, 4.2, 4.2, 4.4], "900 K": [4.4, 4.4, 4.4, 4.5]}, "highest_power_factor_over_relaxation_time_1e10_W_per_m_K2_s": {"300 K": 9.1, "600 K": 14, "900 K": 15}, "doping_at_that_power_factor_per_cm3": {"300 K": 5e+20, "600 K": 1e+21, "900 K": 1e+21}, "seebeck_coefficient_at_that_power_factor_microvolt_per_K": {"300 K": 150, "600 K": 189, "900 K": 239}, "gap_of_these_bands_eV": 3.53}, "ground_state": {"method": "r²SCAN", "program": "dft", "energy_above_hull_meV_per_atom": 42, "magnetic_order": "none"}, "notes_on_the_results": {"notes": ["The bands have a gap of 3.53 eV, against a gap of 3.55 eV without spin–orbit coupling.", "Within 0.3 eV of their top, the valence bands have maxima at Γ (one valley), at M (3 valleys, 0.07 eV lower), at L (one valley, 0.18 eV lower), at a point near k = (0.45, −0.23, 0.47) (6 valleys, 0.24 eV lower) and further off at other points. Here k is in the reciprocal axes of the conventional cell. Valleys with a barrier of under 15 meV between them count as one. Where two bands cross, the interpolation can make the crossing look like a valley.", "The sums count the calculated bands' states within 1.2 eV of the band edges, with BoltzTraP2's limit on the Fermi function's argument (fd._FD_XMAX) set to 60. For the second set, our script finds the mean squared velocity at each energy in bins of 0.005 meV, on up to eight randomly shifted k-meshes.", "BoltzTraP2 interpolated the bands from 109 k-points that symmetry leaves distinct, and misses further points near the edges by about 2 meV. The crystal's lattice planes lie up to 11.4 Å apart, so each k-point near a band edge was put on a line of 16 across the zone, at right angles to those planes. As a check, the sums were repeated with lines of half as many, and with a Fourier series that is smoother from one line to the next, each time with other random shifts. That changes the given tables of Seebeck coefficients and conductivities by 5% or less, with a coefficient's size taken as at least 86 μV/K and at most 500. Any that it changes by over 5%, or doesn't give, is null, as is an axis's coefficient wherever its conductivity is. So is any mass or power factor that rests on one, or itself changes by over 10%, or whose best doping isn't settled.", "The highest power factor is sought among the dopings of 10¹⁷ to 10²¹ per cm³ that give the coefficient the carriers' own sign, and leave the Fermi level within 0.5 eV of the gap. At 600 and 900 K it is still rising at one of those limits."]}, "run_times": {"this_property": ["r²SCAN+SOC single point with band energies, 2 runs (18 atoms, 48 k-points): 10 s (bands at 28 k-points) and 18 s (bands at 31 k-points) on 16 vCPUs (AMD EPYC).", "r²SCAN+SOC single point with band energies (18 atoms, 48 k-points, bands at 80 k-points): 30 s on 16 vCPUs (Intel Xeon).", "BoltzTraP2, band interpolation and Boltzmann transport, 3 runs (18 atoms, 18 bands): from 18 s to 26 s (both of those: 109 irreducible k-points) on 4 vCPUs (AMD EPYC), summing to 65 s.", "BoltzTraP2, band interpolation and search for valleys (18 atoms, 18 bands, 35 irreducible k-points): 2 s on 4 vCPUs (AMD EPYC).", "Together these used 20 vCPU-minutes."]}}